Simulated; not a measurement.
{"formula": "Dy5C2Br9", "space_group": "P2_1/c", "property": "refractive index and optical absorption", "method": {"name": "r²SCAN+rVV10 by independent particles, moved to HSE06's gap, without excitons, local fields, phonons or spin–orbit coupling", "program": "our DFT code", "known_error": "We have no test with 4f electrons held in the core, and in our tests on 54 other crystals with direct gaps over 1.2 eV, it missed the refractive index measured below the gap by 3% on average."}, "notes": ["The 4f electrons of Dy are held in the core, so every transition from or to them is missing, and the real crystal can absorb light below these onsets.", "The onsets share the error of HSE06's gap. In our tests on six semiconductors with 4f electrons in the core, HSE06's gap was narrower than the measured one, mostly an edge of absorption, by 0.35 eV on average and by up to 0.6.", "Coordinates of k are in the reciprocal axes of the conventional cell.", "The remaining notes are on the crystal's structure and ground state.", "Dy is calculated as trivalent, with its 4f electrons held in the core, so their moment and levels are left out. Its PAW file is pslibrary's, regenerated with an added f projector that was set by agreement with VASP.", "Dy is really divalent in salts such as its diiodide, but is held trivalent here. So this crystal may really lie above a mixture that holds Dy²⁺."], "caution": "Some of these results are doubtful; see the notes after them.", "structure": {"cell": {"a": 9.702, "b": 16.26, "c": 13.202, "beta": 121.04}, "sites": [["Dy", "4e", -0.0005, 0.0557, 0.2628], ["Dy", "4e", 0.0106, 0.6635, 0.7228], ["Dy", "4e", 0.165, 0.0437, 0.037], ["Dy", "4e", 0.2225, 0.6858, 0.5548], ["Dy", "4e", 0.3655, 0.5572, 0.8137], ["C", "4e", 0.072, 0.5303, 0.67], ["C", "4e", 0.1304, 0.5885, 0.6196], ["Br", "4e", 0.0856, 0.1975, 0.1692], ["Br", "4e", 0.0954, 0.0695, 0.6487], ["Br", "4e", 0.1039, 0.6914, 0.1414], ["Br", "4e", 0.2904, 0.1777, 0.9682], ["Br", "4e", 0.3104, 0.6829, 0.9403], ["Br", "4e", 0.3133, 0.5659, 0.4434], ["Br", "4e", 0.3156, 0.0592, 0.4603], ["Br", "4e", 0.4786, 0.0672, 0.2398], ["Br", "4e", 0.4809, 0.1814, 0.7446]], "relaxed_in": "r²SCAN+rVV10", "starting_structure": "a measured one from the Crystallography Open Database"}, "values": {"refractive_index_at_long_wavelengths": 2.21, "electronic_permittivity": 4.89, "refractive_index_at_589_nm": 2.29, "refractive_index_at_589_nm_by_polarisation": {"at 54° from c": 2.23, "along b": 2.32, "at 23° from a": 2.32}, "birefringence_at_long_wavelengths": 0.077, "birefringence_at_589_nm": 0.099, "abbe_number": null, "onset_of_direct_absorption_at_1_per_μm_eV": 1.78, "onset_above_band_gap_eV": 0.45, "onset_of_direct_absorption_at_10_per_μm_eV": 2.86, "direct_absorption_at_589_nm_per_μm": 1.1, "efficiency_of_an_ideal_solar_cell_0.5_μm_thick_by_direct_absorption_percent": 15.3}, "ground_state": {"method": "r²SCAN+rVV10", "program": "our DFT code", "energy_above_hull_meV_per_atom": 0, "magnetic_order_without_4f_moments": "none"}, "notes_on_the_results": {"notes": ["Every transition is moved up by 0.47 eV, which makes the least direct gap 1.35 eV, as in HSE06. The band gap in HSE06 is 1.33 eV, and without phonons nothing is absorbed between the two.", "The transition across r²SCAN+rVV10's least direct gap, at a point near k = (0.21, 0.17, 0.25), is forbidden or nearly so: its Kane energy 2|p|²/m is under 0.01 eV. The first transition at that point whose mean Kane energy is 1 eV or more lies 2.28 eV higher.", "Direct absorption that is under 1 per μm, but can still matter in a thick piece, begins at the least direct gap of 1.35 eV.", "Some polarisation reaches 1 per μm at 1.39 eV, but from 1.54 to 1.76 eV none does, and only at 1.89 eV do they all. The first polarisation lies perpendicular to the ab plane and the last at 4° from a, 88° apart. In between, the strongest absorption falls back to 0.00 per μm, at 1.67 eV.", "Up to 8 eV, the mean ε₂, smoothed by 0.1 eV, has peaks of 0.71 at 1.9 eV, 1.4 at 2.9 eV, 7.5 at 3.8 eV and 1.9 at 5.2 eV.", "Light of 589 nm lies above the direct gap, so the index there is the real part of a complex one, which we haven't tested and which can change fast with the wavelength. The mean index rises by 0.3566 from 656 to 486 nm, for an Abbe number of 3.6, which doesn't count, since the crystal absorbs at or near those wavelengths.", "Sunlight (AM1.5G) offers 35.3 mA/cm² above the band gap of 1.33 eV, of which a film 500 nm thick on a mirror, with no reflection at its front, absorbs 16.5. With only the radiative loss of a perfect absorber with that gap, a film's efficiency would be 15.3%.", "A weaker band lies below the main absorption, and the onset at 1 per μm may be either's.", "The remaining notes are on the crystal's structure and ground state.", "At its size, the gap in r²SCAN+rVV10 is typically 20 to 40% too narrow, by our tests, and can be under half the real one."]}, "run_times": {"this_property": ["Our DFT code, HSE06 single point with band energies (64 atoms, 3 k-points, bands at 8 k-points): 30 min on 32 vCPUs (AMD EPYC).", "Our DFT code, r²SCAN+rVV10 single point with independent-particle optics (64 atoms, 24 k-points, 667 bands, k·p interpolation between the k-points): 4.1 min on 16 vCPUs (AMD EPYC).", "Our DFT code, r²SCAN+rVV10 single point with independent-particle optics (64 atoms, 24 k-points, 1 k-point for the optics, 197 empty bands): 2.5 min on 16 vCPUs (AMD EPYC).", "Together these used 18 vCPU-hours."]}}